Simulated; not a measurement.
{"formula": "La4Pt7", "space_group": "C222", "property": "electric field gradients and quadrupole couplings", "method": {"name": "r²SCAN", "program": "dft", "known_error": "These runs use's own PAW data, which differ from the ground state's."}, "notes": ["The gradients are for atoms at rest. Vzz is the tensor's principal value of largest size. A coupling is the size of eQVzz/h, for the isotope's tabulated quadrupole moment Q (Stone, IAEA, INDC(NDS)-0833, 2021). A site's number counts its element's sites in the structure's order.", "Spin–orbit coupling is left out, which can move the gradients at and beside Pt. In our tests it moved some heavy elements' by next to nothing, and Bi's in Bi₂Se₃ by over half."], "caution": "Some of these results are doubtful; see the notes after them.", "values": {"sites": {"La1": {"Vzz_1e21_V_per_m2": 5.27, "asymmetry": 0.05, "isotope": "139La", "quadrupole_coupling_size_MHz": 26.3, "highest_NQR_line_MHz": 5.63}, "La2": {"Vzz_1e21_V_per_m2": 4.07, "asymmetry": 0.61, "isotope": "139La", "quadrupole_coupling_size_MHz": 20.3, "highest_NQR_line_MHz": 4.17}, "La3": {"Vzz_1e21_V_per_m2": 6.42, "asymmetry": 0.57, "isotope": "139La", "quadrupole_coupling_size_MHz": 32.0, "highest_NQR_line_MHz": 6.62}, "Pt1": {"Vzz_1e21_V_per_m2": -47.5, "asymmetry": 0.1, "Vzz_axis": "along b"}, "Pt2": {"Vzz_1e21_V_per_m2": 36.6, "asymmetry": 0.68, "Vzz_axis": "at 88° to its shortest bond (to Pt)"}, "Pt3": {"Vzz_1e21_V_per_m2": 42.8, "asymmetry": 0.7, "Vzz_axis": "at 85° to its shortest bond (to Pt)"}}}, "structure": {"cell": {"a": 5.795, "b": 14.642, "c": 5.837}, "sites": [["La", "2a", 0, 0, 0], ["La", "2c", 0.5, 0, 0.5], ["La", "4k", 0.25, 0.25, 0.7196], ["Pt", "2b", 0, 0.5, 0], ["Pt", "4h", 0, 0.0957, 0.5], ["Pt", "8l", 0.1822, 0.3427, 0.1791]], "relaxed_in": "r²SCAN", "starting_structure": "a guess, made by putting other elements into another crystal's structure, and relaxing or resizing it with learned potentials"}, "ground_state": {"method": "r²SCAN", "program": "dft", "energy_above_hull_meV_per_atom": 2, "magnetic_order": "none"}, "notes_on_the_results": {"notes": ["By Löwdin's projections in the DFT code, Pt1's d orbitals hold 8.98 electrons, and dxy + dx²−y² − (dxz + dyz)/2 − dz² is +0.02, with z along the axis of Vzz; Pt2's d orbitals hold 9.07 electrons, and dxy + dx²−y² − (dxz + dyz)/2 − dz² is −0.02, with z along the axis of Vzz; Pt3's d orbitals hold 9.05 electrons, and dxy + dx²−y² − (dxz + dyz)/2 − dz² is −0.03, with z along the axis of Vzz. These counts move charge from anions to cations, so they compare only between sites with like neighbours, and to about 0.03 electron. A positive imbalance makes Vzz more positive, but uneven p orbitals, which aren't counted, often outweigh it.", "The gradient at Pt1, Pt2 and Pt3 is what is left of large parts that cancel.", "At La1, La2 and La3, a coarser mesh of k-points may change the gradient by up to a quarter, or by 0.04 × 10²¹ V/m² where it is small.", "We haven't compared a gradient at Pt1, Pt2 and Pt3 with measurement, so the known error doesn't cover it."]}, "run_times": {"this_property": ["r²SCAN single point with electric field gradients (11 atoms, 864 k-points): 1.8 min on 4 vCPUs (Intel Xeon).", "r²SCAN single point with electric field gradients on a coarser k-mesh as a check (11 atoms, 420 k-points): 2.9 min on 4 vCPUs (Intel Xeon).", "r²SCAN single point (11 atoms, 420 k-points): 29 s on 16 vCPUs (AMD EPYC).", "Together these used 27 vCPU-minutes."]}}